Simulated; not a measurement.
{"formula": "HfGe2F8", "space_group": "C2/m", "property": "electric field gradients and quadrupole couplings", "method": {"name": "r²SCAN+rVV10", "program": "dft", "known_error": "In our tests on 74 crystals, 83 quadrupole couplings of various elements lay typically 10% from the measured ones, and within 25% four times in five, though small ones can be far off."}, "notes": ["The gradients are for atoms at rest. Vzz is the tensor's principal value of largest size. A coupling is the size of eQVzz/h, for the isotope's tabulated quadrupole moment Q (Stone, IAEA, INDC(NDS)-0833, 2021). A site's number counts its element's sites in the structure's order.", "Spin–orbit coupling is left out, which can move the gradients at and beside Hf. In our tests it moved some heavy elements' by next to nothing, and Bi's in Bi₂Se₃ by over half.", "The remaining notes are on the crystal's structure and ground state.", "The gap of a halide in r²SCAN+rVV10 is typically 25 to 35% too narrow, by our tests."], "caution": "Some of these results are doubtful; see the notes after them.", "values": {"sites": {"Hf": {"Vzz_1e21_V_per_m2": 6.7, "asymmetry": 0.92, "isotope": "177Hf", "quadrupole_coupling_size_MHz": 546, "highest_NQR_line_MHz": 106}, "Ge": {"Vzz_1e21_V_per_m2": -21.2, "asymmetry": 0.04, "Vzz_axis": "along c (towards a neighbouring F)", "isotope": "73Ge", "quadrupole_coupling_size_MHz": 101, "highest_NQR_line_MHz": 16.8}, "F1": {"Vzz_1e21_V_per_m2": 8.05, "asymmetry": 0.02}, "F2": {"Vzz_1e21_V_per_m2": 10.6, "asymmetry": 0.25}, "F3": {"Vzz_1e21_V_per_m2": 6.18, "asymmetry": 0.26}}}, "structure": {"cell": {"a": 9.212, "b": 7.24, "c": 5.093, "beta": 104.22}, "sites": [["Hf", "2a", 0, 0, 0], ["Ge", "4i", 0.3565, 0, 0.7154], ["F", "4i", 0.1309, 0, 0.7346], ["F", "4i", 0.3843, 0, 0.0846], ["F", "8j", 0.1279, 0.1963, 0.218]], "relaxed_in": "r²SCAN+rVV10", "starting_structure": "a calculated one from the Alexandria database"}, "ground_state": {"method": "r²SCAN+rVV10", "program": "dft", "energy_above_hull_meV_per_atom": 76, "magnetic_order": "none"}, "notes_on_the_results": {"notes": ["By Löwdin's projections, Ge's p orbital along the axis of Vzz holds 0.52 electrons, and the two across it 0.31 each on average. These counts move charge from anions to cations, so they compare only between sites with like neighbours, and to about 0.03 electron. In our tests such counts followed large changes of a gradient, but not always those of about 10%.", "Where the asymmetry is near 1, Vzz's sign and axis say little."]}, "run_times": {"this_property": ["r²SCAN+rVV10 single point with electric field gradients (11 atoms, 256 k-points): 5 s on 16 vCPUs (AMD EPYC).", "r²SCAN+rVV10 single point (11 atoms, 256 k-points): 9 s on 16 vCPUs (AMD EPYC).", "Together these used 3.7 vCPU-minutes."]}}